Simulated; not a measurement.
{"material": "amorphous Al₅₃Ta₄₇ oxide", "family": "amorphous high-κ oxides", "design": {"base": "Al", "second": "Ta", "second_percent": 47, "third": null, "third_percent": 0, "fourth": null, "fourth_percent": 0, "nitrogen": 0}, "nominal_atomic_percent": {"Al": 17.85, "O": 66.33, "Ta": 15.82}, "method": "One cell of this glass, which learned potentials quenched from the melt and DFT then relaxed. One cell's values scatter about the glass's. Springs kept the hot anions from pairing. So fast a quench leaves more disorder than a real glass has, and the composition may really crystallise or unmix. VASP then calculated the cells in r²SCAN+rVV10 at one k-point, without spin. A cell counts as relaxed if no force is over 0.15 eV/Å. A learned potential proposes how the ions follow a strain or a field, and directions in which it slides are pinned. That can leave one cell's modulus a fifth too high. The moduli are Voigt's averages, an upper bound. Neighbours are counted within 1.32 times the cation's usual distance to its three nearest anions, and their means are over the cations. The mean bond length averages each kind of bond's median. The formation energy is from the elements' crystals and molecules, whose runs had their own cutoff and k-meshes, with no correction. The electrons' responses are plain r²SCAN's. The spectrum is of independent electrons on a finer mesh, with the empty bands raised by HSE06's shift. Tauc's line is fitted where α is 30,000 to 200,000 per cm, and no gap is given where it ends well below the cells' lowest transitions. The index is at 633 nm, from ε∞ in a finite field, with that spectrum's dispersion.", "check_against_measurements": {"summary": "Against measurements on dense films and bulk glasses of oxides and oxynitrides, this method's mean error, and its root-mean-square error in a change, were: density 1% low and 5% (45 cases); Young's modulus 18% low and 21% (29 cases); index 1% high and 3% (34 cases); dielectric constant κ 3% low and 37% (76 cases); Tauc gap 13% low and 23% (31 cases, and 1 with no value). Over amorphous materials of all sorts, they were 1% high and 2% for 50 bond lengths, and 1% high and 13% for 53 coordination numbers. No formation energy or thermal conductivity was compared.", "properties": {"density": {"bar": "met", "least_change_taken_as_resolved": "12%"}, "Young's modulus": {"bar": "missed, with an error in a change of 21% (23% among films), against a bar of 11% and 64% for predicting no change", "least_change_taken_as_resolved": "26%"}, "refractive index": {"bar": "missed, with an error in a change of 4.1% among films, against a bar of 3.5% and 19% for predicting no change", "least_change_taken_as_resolved": "7%"}, "dielectric constant κ": {"bar": "missed, with an error in a change of 37% (45% among films), against a bar of 15% and 90% for predicting no change", "least_change_taken_as_resolved": "57%"}, "Tauc gap": {"bar": "missed, with an error in a change of 23%, against a bar of 9% and 39% for predicting no change", "least_change_taken_as_resolved": "26%"}, "mean bond length": {"bar": "missed, with an error in a change of 2.7% among films, against a bar of 2% and 22% for predicting no change", "least_change_taken_as_resolved": "4%"}, "mean coordination number": {"bar": "missed, with an error in a change of 13% (15% among films), against a bar of 10% and 69% for predicting no change", "least_change_taken_as_resolved": "17%"}}}, "atoms_in_the_cell": {"Al": 18, "O": 67, "Ta": 16}, "density_g_per_cm3": 5.923, "youngs_modulus_gpa": 119.635, "mean_coordination": 5.176, "mean_bond_length_angstrom": 1.894, "formation_energy_ev_per_atom": -3.09, "bulk_modulus_gpa": 93.568, "shear_modulus_gpa": 46.482, "failures": [], "structure_from_the_learned_potential": {"cubic_cell_side_angstrom": 10.811, "positions_angstrom": {"Al": [[7.297, 5.105, 7.872], [5.251, 6.479, 8.171], [8.874, 10.473, 5.963], [9.699, 5.567, 1.109], [8.666, 8.481, 10.794], [1.053, 3.203, 0.365], [6.555, 5.878, 0.2], [7.034, 8.602, 7.919], [0.922, 9.693, 2.922], [8.361, 9.429, 3.137], [9.909, 9.51, 8.584], [0.673, 8.202, 10.743], [3.708, 4.063, 1.776], [7.592, 7.345, 5.594], [3.456, 8.617, 8.465], [3.092, 9.468, 0.828], [9.974, 6.292, 7.433], [4.12, 0.955, 7.479]], "O": [[2.721, 5.479, 1.229], [0.735, 5.291, 7.319], [10.25, 8.786, 3.134], [8.984, 5.142, 8.301], [9.871, 7.17, 0.469], [4.163, 9.833, 2.32], [9.107, 2.268, 9.638], [5.769, 10.565, 0.296], [4.527, 2.553, 1.409], [6.304, 5.579, 9.322], [5.289, 8.293, 8.212], [6.476, 9.808, 3.191], [8.457, 1.962, 1.885], [8.079, 9.412, 1.409], [5.156, 5.234, 0.999], [2.0, 3.119, 1.898], [3.53, 6.295, 5.784], [7.998, 4.91, 0.728], [5.805, 1.331, 7.286], [3.733, 10.372, 8.457], [1.949, 9.651, 4.414], [4.924, 3.291, 5.367], [5.705, 7.392, 2.508], [7.666, 9.168, 6.309], [7.507, 3.317, 7.297], [2.284, 1.483, 7.549], [3.18, 0.355, 0.322], [2.448, 8.728, 6.871], [1.522, 8.891, 1.456], [9.242, 6.428, 5.729], [0.807, 10.452, 8.213], [4.241, 8.105, 0.546], [4.228, 4.921, 3.316], [5.545, 5.125, 7.047], [2.958, 7.388, 3.245], [7.194, 6.915, 7.312], [8.249, 7.913, 4.041], [10.596, 2.831, 7.184], [10.256, 3.918, 0.649], [3.972, 1.827, 9.275], [8.431, 1.468, 5.873], [2.26, 9.147, 9.915], [0.935, 7.154, 4.891], [1.014, 1.65, 10.321], [1.141, 6.753, 9.799], [10.267, 9.403, 10.322], [2.922, 4.075, 7.49], [3.521, 6.7, 8.613], [7.008, 7.581, 0.283], [1.889, 4.092, 9.942], [10.607, 10.034, 5.885], [4.485, 8.815, 4.922], [8.119, 9.066, 9.17], [3.651, 0.245, 5.871], [7.535, 3.209, 4.324], [10.02, 5.753, 2.824], [6.637, 2.485, 10.593], [8.838, 0.019, 4.076], [1.964, 3.689, 4.811], [10.177, 7.946, 7.854], [1.24, 1.428, 5.399], [6.395, 6.225, 4.845], [5.993, 0.897, 4.611], [0.755, 0.609, 2.708], [3.318, 1.235, 3.555], [10.415, 2.759, 3.814], [9.125, 0.236, 7.785]], "Ta": [[8.811, 1.97, 3.796], [4.019, 6.673, 1.864], [2.778, 7.882, 5.069], [4.914, 5.209, 5.123], [1.602, 3.238, 6.552], [10.081, 7.074, 4.092], [4.562, 10.532, 4.116], [1.993, 5.493, 8.772], [8.32, 3.007, 0.359], [4.937, 1.426, 0.03], [6.411, 2.288, 5.797], [1.661, 2.042, 3.509], [1.534, 10.544, 6.33], [6.054, 8.978, 1.512], [2.147, 0.48, 9.428], [9.015, 2.171, 7.754]]}}, "structure_relaxed_by_dft": {"cubic_cell_side_angstrom": 10.767, "positions_angstrom": {"Al": [[7.273, 5.061, 7.853], [5.245, 6.45, 8.105], [8.836, 10.431, 5.922], [9.658, 5.536, 1.112], [8.641, 8.439, 10.743], [1.05, 3.182, 0.362], [6.522, 5.841, 0.201], [6.999, 8.575, 7.87], [0.913, 9.664, 2.921], [8.34, 9.381, 3.127], [9.881, 9.458, 8.536], [0.673, 8.157, 10.707], [3.698, 4.064, 1.735], [7.536, 7.292, 5.557], [3.452, 8.591, 8.447], [3.083, 9.449, 0.83], [9.944, 6.256, 7.396], [4.115, 0.984, 7.476]], "O": [[2.687, 5.481, 1.179], [0.736, 5.243, 7.275], [10.21, 8.741, 3.136], [8.954, 5.145, 8.313], [9.842, 7.138, 0.476], [4.149, 9.787, 2.312], [9.099, 2.185, 9.631], [5.786, 10.546, 0.294], [4.537, 2.556, 1.4], [6.261, 5.534, 9.281], [5.266, 8.273, 8.175], [6.455, 9.759, 3.182], [8.354, 1.951, 1.891], [8.062, 9.363, 1.401], [5.11, 5.213, 0.986], [2.012, 3.121, 1.873], [3.51, 6.278, 5.798], [7.966, 4.899, 0.741], [5.812, 1.316, 7.29], [3.722, 10.347, 8.44], [1.965, 9.628, 4.399], [4.845, 3.232, 5.312], [5.671, 7.349, 2.494], [7.633, 9.114, 6.261], [7.494, 3.304, 7.283], [2.26, 1.471, 7.539], [3.194, 0.367, 0.318], [2.441, 8.711, 6.861], [1.52, 8.854, 1.456], [9.169, 6.356, 5.714], [0.788, 10.41, 8.178], [4.231, 8.094, 0.516], [4.173, 4.92, 3.29], [5.532, 5.051, 7.005], [2.9, 7.35, 3.243], [7.123, 6.874, 7.281], [8.21, 7.855, 4.014], [10.555, 2.791, 7.181], [10.216, 3.897, 0.637], [3.96, 1.867, 9.222], [8.388, 1.462, 5.857], [2.245, 9.115, 9.876], [0.905, 7.149, 4.954], [0.989, 1.621, 10.315], [1.136, 6.718, 9.744], [10.232, 9.363, 10.276], [2.94, 4.062, 7.43], [3.522, 6.677, 8.575], [6.985, 7.544, 0.271], [1.9, 4.04, 9.887], [10.579, 10.033, 5.827], [4.479, 8.771, 4.915], [8.098, 8.999, 9.119], [3.649, 0.26, 5.867], [7.5, 3.25, 4.357], [10.014, 5.69, 2.817], [6.608, 2.534, 10.485], [8.798, 0.025, 4.053], [1.933, 3.729, 4.758], [10.173, 7.914, 7.78], [1.266, 1.461, 5.379], [6.328, 6.197, 4.808], [6.002, 0.899, 4.599], [0.746, 0.616, 2.687], [3.321, 1.238, 3.547], [10.367, 2.755, 3.784], [9.075, 0.192, 7.743]], "Ta": [[8.75, 1.978, 3.797], [3.97, 6.669, 1.851], [2.749, 7.852, 5.066], [4.859, 5.164, 5.1], [1.577, 3.255, 6.506], [10.035, 7.019, 4.083], [4.562, 10.489, 4.107], [2.006, 5.455, 8.732], [8.294, 2.992, 0.359], [4.941, 1.445, 0.009], [6.371, 2.306, 5.793], [1.658, 2.051, 3.49], [1.544, 10.52, 6.323], [6.039, 8.939, 1.489], [2.129, 0.481, 9.402], [8.972, 2.126, 7.75]]}}, "run_times": ["melt and quench on the learned potential PET-MAD-S 1.6 (with VASP's single points, to correct its pressure), 6 runs (101 atoms): 3,006 to 5,783 s each on 4 vCPUs (AMD EPYC, Intel Xeon).", "r²SCAN+rVV10 relaxation in VASP, 6 runs (101 atoms): 255 to 994 s each on 16 vCPUs (AMD EPYC, Intel Xeon).", "r²SCAN response to a field in VASP, 4 runs (101 atoms): 1,113 to 2,173 s each on 16 vCPUs (AMD EPYC, Intel Xeon).", "r²SCAN+rVV10 force constants in VASP, 4 runs (101 atoms): 535 to 836 s each on 16 vCPUs (AMD EPYC, Intel Xeon).", "r²SCAN+rVV10 elastic constants in VASP, 5 runs (101 atoms): 642 to 928 s each on 16 vCPUs (AMD EPYC, Intel Xeon).", "HSE06 levels in VASP, 4 runs (101 atoms): 156 to 222 s each on 16 vCPUs (AMD EPYC, Intel Xeon).", "r²SCAN optical spectrum in VASP, 4 runs (101 atoms): 575 to 915 s each on 16 vCPUs (AMD EPYC, Intel Xeon).", "r²SCAN+rVV10 elastic constants in VASP, with no result: 787 s on 16 vCPUs (Intel Xeon)."]}